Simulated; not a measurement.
{"title": "A matched pair for the selective deposition of Ru: Ru(tmm)(CO)₃, with aniline as the inhibitor, on Ru(0001) and on La₂O₃", "precursor": "Ru(tmm)(CO)₃ [tricarbonyl(trimethylenemethane)ruthenium]", "inhibitor": "aniline", "co-reactant": "H₂ [hydrogen]", "series": ["Selective deposition: Ru(tmm)(CO)₃ [tricarbonyl(trimethylenemethane)ruthenium], after aniline, on two surfaces. The first is bare Ru(0001), and the second is each member in turn"], "method": "Plane-wave PAW DFT, on periodic slabs. Learned potentials quenched any glass and proposed the poses and paths, and r²SCAN+rVV10 refined the lowest, so it gives the structures, bond lengths and charges. The other functionals' energies are single points on those structures, with hybrids only where the slab has a gap. A lower pose or path may exist, and only a few sorts of first reaction were searched. On a layer those were up to three sorts at what is left of the surface, and one attack on the inhibitor.", "known_errors": "Such calculations failed our test of whether they predict a measured selectivity. A kinetic rule, which we fixed beforehand, turned their energies into a call of growth on one surface, on the other, or with no selectivity. It was right for 22 of 50 published cases (44%), where always saying “no selectivity” is right for 25. Of the 25 selective cases it got 6 and had 3 backwards, and it called 9 of the other 25 selective. Where all the functionals agreed it was right for 19 of 38. On 24 further cases it got 11, as does that same guess. This tests the slabs, the energies and that rule together, and says nothing of any one energy's accuracy. The simpler comparisons of rates that are given here weren't tested themselves, and neither they nor the methods' agreement should be read as a forecast of whether or where a film grows. Each surface is one small, ideal patch, which is taken to stay as it is. A rate is that of the most reactive site that was found, however scarce, so a face with few such sites can seem as reactive as one with many. Steps, grain boundaries, dirt, later reactions, the precursor's decomposition in the gas and the growth of nuclei are left out, so a ratio of first steps' rates isn't a film's selectivity. This method's transition states missed our check against measurements: r²SCAN+rVV10 put 18 of 19, mostly of small molecules on silicon and metals, lower against the gas than experiments do, and was off by 0.38 eV on average (76% of their mean size, or 3.7 decades in a rate at 250 °C), and rev-vdW-DF2 by 0.30 eV (59%). A second check judged r²SCAN+rVV10's mean errors by pass marks that we fixed beforehand. Its measurements are mostly of small molecules, and its desorptions mostly of weakly bound ones, near 200 K. The 55 free-energy barriers to desorption from metals were 22% off, mostly too high, which passes, but is no better than guessing one value for all (rev-vdW-DF2 was 30% off, mostly too low, and misses). Without Au and Ag r²SCAN+rVV10's error is 32%, which would miss. The 31 on bare oxides and graphite were 18% off, which passes (rev-vdW-DF2 was 29% off, and misses). The 20 prefactors of desorption were 1.5 decades off, mostly too high, which only just passes, but is no better than guessing one value for all. The 16 free-energy barriers to a first reaction on metals were 26% off, mostly too low, which misses (rev-vdW-DF2 was 26% off, mostly too low, and misses). The 14 free-energy barriers to a layer's decomposition on metals were 51% off, mostly too high, which misses, and is no better than guessing one value for all (rev-vdW-DF2 was 50% off, and misses). The worst was four times too high, in a perfect layer that left its fragments no free site, and 3 more layers gave no value. The 10 chances that a precursor reacts at a collision were 4.2 decades off, too high in 8, which misses, and is no better than guessing one value for all (rev-vdW-DF2 was 4.0 decades off, too high in 8, and misses). About half of those references are our estimates from the dose that saturates a face, whereas the calculation is for its best site. The 12 chances that H₂ or CH₄ reacts at a collision with a metal were 1.6 decades off, too high in 12, which passes (rev-vdW-DF2 was 1.0 decades off, too high in 10, and passes). The 43 full layers' densities were 27% off, which misses. On metals the outcome was right for 42 of 43 molecules that react on heating, and 18 of 27 that leave whole, which misses. Another 5 of its slowest cases hadn't ended. No rate was checked for a precursor of Mo, Ru or Hf, on a native oxide, or for any precursor on a layer. The La₂O₃ slab isn't in its lowest form. The values here count from the slab as it was prepared, unless they say otherwise. We didn't test whether a state has taken a lower form.", "definitions": "Energies are electronic ones, in eV, with no zero-point term. A binding energy, a top and a reaction energy count from the surface and the molecule apart, and are negative where they lie lower. A reaction's top is its highest saddle, or what stands in for one, and its products may lie higher still. Its barrier is that top above the whole molecule's bound state, as it's given. No barrier was searched between that state and the gas or a path's start, so the desorption barrier is taken as the binding's size. A reaction's values are those of the site where its path was followed, and its product may lie lower at another. A table of the fastest reaction's rates takes each method's own fastest at each temperature. But on a layer each reaction's way in from the gas was followed too, and gives the top where it's the harder step. A layer's loss counts from the intact layer, with any co-reactant apart. It's that of one of the better-held molecules, so a weaker one may go sooner, and the last ones later. A method that has no value for it is given r²SCAN+rVV10's in the fates. Those and the uptakes are a freshly dosed layer's, before any co-reactant. A star marks what is bound to the surface, and ·H a molecule or ligand that has taken up a hydrogen.", "rates": {"about": "Rates are by transition-state theory, from each named method's energies on r²SCAN+rVV10's structures, with a value for each temperature. The spread is the range of the methods' logarithms. rev-vdW-DF2 and optB88-vdW are close kin, so their agreement shows little. Gases are ideal, with their translation, rigid rotation, symmetry number and spin. Calculated vibrations are r²SCAN+rVV10's harmonic ones, of the whole molecule and of the surface's light atoms that it engages. A small imaginary one counts as real, and any under 50 cm⁻¹ is raised to that. Estimated vibrations come from a rule of ours, which turns a gas's rigid motions into soft vibrations and is fitted to calculated ones, so their prefactors are only typical ones. On 919 calculated states, most of them outside that fit, it misses the free energy's thermal part by 12% on average (about 13-fold in a rate at 280 °C), and by far more with bulky ligands, so it's shifted to match a like calculated state where there is one. For a bulky precursor that is bonded or reacting on an insulator's layer, that shift instead comes from fits of ours to how tightly its structure is held, made on about 4,000 calculated states. With each face left out in turn, they miss those states' thermal part by 5% on average (about threefold in a rate at 250 °C). They're less sure in the most crowded states, and at a top that is no saddle. On a conductor's layer the same fits are used, and are less sure, since they were made on insulators. They're corrected there by half of their mean miss on the clean face, for that precursor or else for others. Every site is taken to cover 0.2 nm², to match the calculated one, to ignore its neighbours and to trap each molecule that strikes it while it's empty. Desorption follows from that by detailed balance. “At once” marks a constant over kT/h, about 10¹³ s⁻¹, where this theory fails and no spread is given. A reaction's rate is how fast an unreacted site is converted for good, if that were its only reaction. A product can fall back until its by-product leaves, or until a further step uses it up, which is assumed to take a second. Only the time that a site spends unreacted is counted, so a rate can exceed that step's. A layer's group that leaves as a molecule counts as lost only once it's in the gas. An H atom that splits off an arriving molecule on a metal is assumed not to return. The rate includes the wait for a molecule, so it can't exceed the collisions, and methods that all reach that limit may still differ on the barrier. Tunnelling, other conformers and a weakly bound molecule's free gliding are left out, so the spread isn't the whole error. These are single steps on an ideal face, and not rates of growth.", "celsius": [150, 250, 350], "pressures_Pa": {"precursor": 10, "inhibitor": 100, "co-reactant": 100}}, "surfaces": {"Ru(0001)": {"is": "bare Ru(0001)", "work_function_eV": {"r²SCAN+rVV10": 5.15}}, "La₂O₃": {"is": "hydroxylated hexagonal La₂O₃(0001), with 10.0 OH per nm²", "note": "The ending has many forms. This is the lowest that a search found in this cell, and an adsorbate may bring about a lower one.", "slab's_band_edges_from_the_vacuum_eV": {"r²SCAN+rVV10": {"highest_filled": -4.61, "lowest_empty": -0.85}, "HSE06-D3(BJ)": {"highest_filled": -5.22, "lowest_empty": -0.83}}}}, "precursor_on_the_clean_surfaces": {"Ru(0001)": {"cell": "1.01 nm², 64 atoms before the gas, 3×3 k-points and 540 eV", "doubts": ["Some of these results are doubtful; see the notes after them."], "whole_molecule": {"held_by": "10 bonds between its C and the face's Ru, 3 bonds between its Ru and the face's Ru and 1 bond between its O and the face's Ru", "shortest_distances_Å": {"its C to the face's Ru": 2.0, "its Ru to the face's Ru": 2.66, "its O to the face's Ru": 2.19}, "its_most_stretched_bond": "Ru–C, by 61%", "bader_charge_of_the_bound_molecule_e": -1.39, "binding_energy_eV": {"r²SCAN+rVV10": -4.17, "rev-vdW-DF2": -3.54, "optB88-vdW": -3.2, "spread": "0.97 eV (23%)"}, "vibrations": "calculated", "desorption": {"log10_prefactor_per_second_at_250_C": 18.9, "log10_rate_constant_per_second": {"r²SCAN+rVV10": [-32.3, -22.5, -15.8], "rev-vdW-DF2": [-24.7, -16.3, -10.7], "optB88-vdW": [-20.7, -13.1, -8.0], "spread": [11.6, 9.4, 7.8]}}}, "fastest_reaction_by_r²SCAN+rVV10_at_250_C": {"equation": "Ru(tmm)(CO)₃ → C₇H₅O₃Ru* + H*, by C–H scission", "doubts": ["Its top is the highest structure on the lowest way through all that DFT's search calculated, and may be no true saddle.", "Some of these results are doubtful; see the notes after them."], "sort": "scission of one of its C–H bonds", "lengths_at_its_top_Å": {"C–H, parting": 1.57}, "bader_charge_of_the_gas's_atoms_at_its_end_e": -1.74, "barrier_eV": {"r²SCAN+rVV10": 0.26, "rev-vdW-DF2": 0.26, "optB88-vdW": 0.31, "spread": "0.05 eV (19%)"}, "top_eV": {"r²SCAN+rVV10": -3.91, "rev-vdW-DF2": -3.27, "optB88-vdW": -2.89, "spread": "1.02 eV (26%)"}, "vibrations": "calculated", "log10_prefactor_per_second_at_250_C": 13.1, "notes_on_the_results": {"doubts": ["An approximate top stands in for its transition state, so its rate is rough."]}}, "other_reactions": [{"equation": "Ru(tmm)(CO)₃ → Ru(tmm)(CO)₂* + CO*", "doubts": ["Some of these results are doubtful; see the notes after them."], "notes_on_the_results": {"doubts": ["At 250 °C its product mostly falls back.", "Its top has no imaginary vibration among the atoms that were moved, so it's very flat, or needs more of the face to move.", "Its reaction energy is that of a lower form of the product, to which no way was calculated."]}}], "notes_on_the_results": {"doubts": ["The bound molecule has a bond far longer than in the gas (Ru–C, by 61%), so it's only loosely called whole. Its binding, and the barriers that count from it, are those of a molecule that has already opened or partly come apart."]}}, "La₂O₃": {"cell": "1.20 nm², 108 atoms before the gas, 1×1 k-points and 540 eV", "doubts": ["Some of these results are doubtful; see the notes after them."], "whole_molecule": {"held_by": "no bond or hydrogen bond, going by distances", "shortest_distances_Å": {"its H to the face's La": 3.03}, "bader_charge_of_the_bound_molecule_e": -0.04, "binding_energy_eV": {"r²SCAN+rVV10": -0.76, "rev-vdW-DF2": -0.59, "optB88-vdW": -0.8, "HSE06-D3(BJ)": -0.93, "ωB97M-V": -0.75, "spread": "0.34 eV (45%)"}, "vibrations": "calculated", "desorption": {"log10_prefactor_per_second_at_250_C": 17.1, "log10_rate_constant_per_second": {"r²SCAN+rVV10": [9.4, 10.9, 11.9], "rev-vdW-DF2": [11.4, 12.5, "at once"], "optB88-vdW": [8.9, 10.5, 11.5], "HSE06-D3(BJ)": [7.4, 9.3, 10.5], "ωB97M-V": [9.5, 10.9, 11.9], "spread": [4.0, 3.2, null]}}}, "fastest_reaction_by_r²SCAN+rVV10_at_250_C": {"equation": "Ru(tmm)(CO)₃ → RuC₇H₆O₃*, with new covalent bonds, and then H₂O leaves to the gas, having formed from the face's own OH groups", "doubts": ["Some of these results are doubtful; see the notes after them."], "sort": "a reaction in which the face's O–H bond parts", "lengths_at_its_top_Å": {"O–H, parting": 1.0, "C–O, forming": 1.95}, "barrier_eV": {"r²SCAN+rVV10": 0.57, "rev-vdW-DF2": 0.57, "optB88-vdW": 0.58, "HSE06-D3(BJ)": 0.71, "ωB97M-V": 0.75, "spread": "0.18 eV (32%)"}, "top_eV": {"r²SCAN+rVV10": -0.19, "rev-vdW-DF2": -0.01, "optB88-vdW": -0.22, "HSE06-D3(BJ)": -0.22, "ωB97M-V": -0.01, "spread": "0.21 eV (111%)"}, "reaction_energy_with_the_by_product_in_the_gas_eV": {"r²SCAN+rVV10": -0.26, "rev-vdW-DF2": -0.12, "optB88-vdW": -0.22, "HSE06-D3(BJ)": -0.48, "ωB97M-V": -0.02, "spread": "0.46 eV (177%)"}, "desorption_barrier_of_the_by_product_eV": {"r²SCAN+rVV10": 1.01, "rev-vdW-DF2": 0.9, "optB88-vdW": 0.94, "HSE06-D3(BJ)": 0.93, "ωB97M-V": 0.97, "spread": "0.11 eV (11%)"}, "vibrations": "calculated", "log10_prefactor_per_second_at_250_C": 11.9, "notes_on_the_results": {"doubts": ["Its by-product was taken away and the rest relaxed. A short scan of any bond that held it met nothing harder than the reaction itself, but no saddle was searched for, so the rate is an upper limit."]}}, "other_reactions": [{"equation": "O–H* + Ru(tmm)(CO)₃ → O–Ru(CO)₃(tmm·H)*", "doubts": ["Some of these results are doubtful; see the notes after them."], "notes_on_the_results": {"doubts": ["At 250 °C its product mostly falls back.", "Its saddle is very loose, or another motion's."]}}, {"equation": "Ru(tmm)(CO)₃ → Ru(tmm)(CO)₂* + CO", "doubts": ["Some of these results are doubtful; see the notes after them."], "r²SCAN+rVV10": {"top_eV": 0.8, "reaction_energy_with_the_by_product_in_the_gas_eV": 0.67}, "notes_on_the_results": {"doubts": ["Another proposed path, which might be lower, came to nothing in DFT."]}}], "notes_on_the_results": {"doubts": ["The face has rearranged under the bound molecule, in that 1 of its La–O bonds parted. The binding includes that, and no barrier to it was searched for."]}}}, "inhibitor_on_the_clean_surfaces": {"Ru(0001)": {"cell": "1.01 nm², 64 atoms before the gas, 3×3 k-points and 510 eV", "whole_molecule": {"held_by": "3 bonds between its C and the face's Ru and 1 bond between its N and the face's Ru", "shortest_distances_Å": {"its C to the face's Ru": 2.15, "its N to the face's Ru": 2.21}, "its_most_stretched_bond": "C–C, by 4%", "bader_charge_of_the_bound_molecule_e": -0.29, "binding_energy_eV": {"r²SCAN+rVV10": -3.48, "rev-vdW-DF2": -3.03, "optB88-vdW": -2.75, "spread": "0.73 eV (21%)"}, "vibrations": "calculated", "desorption": {"log10_prefactor_per_second_at_250_C": 19.0, "log10_rate_constant_per_second": {"r²SCAN+rVV10": [-22.2, -14.3, -8.9], "rev-vdW-DF2": [-16.8, -10.0, -5.3], "optB88-vdW": [-13.5, -7.2, -3.0], "spread": [8.7, 7.1, 5.9]}}}, "fastest_reaction_by_r²SCAN+rVV10_at_250_C": {"equation": "aniline → NHPh* + H*, by N–H scission", "doubts": ["Some of these results are doubtful; see the notes after them."], "sort": "scission of its N–H bond", "lengths_at_its_top_Å": {"N–H, parting": 1.45}, "bader_charge_of_the_gas's_atoms_at_its_end_e": -1.01, "barrier_eV": {"r²SCAN+rVV10": 0.95, "rev-vdW-DF2": 0.91, "optB88-vdW": 0.94, "spread": "0.04 eV (4%)"}, "top_eV": {"r²SCAN+rVV10": -2.53, "rev-vdW-DF2": -2.12, "optB88-vdW": -1.8, "spread": "0.73 eV (29%)"}, "reaction_energy_eV": {"r²SCAN+rVV10": -3.47, "rev-vdW-DF2": -3.03, "optB88-vdW": -2.73, "spread": "0.74 eV (21%)"}, "vibrations": "calculated and estimated", "log10_prefactor_per_second_at_250_C": 13.3, "notes_on_the_results": {"doubts": ["By r²SCAN+rVV10 at 250 °C its H could return within a second, so its rate holds only if that H is carried off.", "Its reaction energy is that of a lower form of the product, to which no way was calculated."]}}, "log10_rate_of_the_fastest_reaction_per_site_per_second": {"r²SCAN+rVV10": [4.1, 5.3, 5.3], "rev-vdW-DF2": [4.6, 5.3, 5.3], "optB88-vdW": [4.2, 5.3, 5.3], "spread": [0.5, 0.0, 0.0]}, "other_reactions": [{"equation": "aniline → C₆H₆N* + H*, by C–H scission", "r²SCAN+rVV10": {"reaction_energy_eV": -3.14}}]}, "La₂O₃": {"cell": "1.20 nm², 108 atoms before the gas, 1×1 k-points and 540 eV", "doubts": ["Some of these results are doubtful; see the notes after them."], "whole_molecule": {"held_by": "1 bond between its N and the face's La and 1 hydrogen bond between its H and the face's O", "shortest_distances_Å": {"its N to the face's La": 2.86, "its H to the face's O": 1.85}, "bader_charge_of_the_bound_molecule_e": -0.01, "binding_energy_eV": {"r²SCAN+rVV10": -1.12, "rev-vdW-DF2": -0.91, "optB88-vdW": -1.11, "HSE06-D3(BJ)": -1.3, "ωB97M-V": -1.14, "spread": "0.39 eV (35%)"}, "vibrations": "calculated", "desorption": {"log10_prefactor_per_second_at_250_C": 17.8, "log10_rate_constant_per_second": {"r²SCAN+rVV10": [5.6, 7.9, 9.5], "rev-vdW-DF2": [8.1, 10.0, 11.2], "optB88-vdW": [5.7, 8.0, 9.6], "HSE06-D3(BJ)": [3.5, 6.2, 8.1], "ωB97M-V": [5.3, 7.7, 9.3], "spread": [4.6, 3.8, 3.1]}}}, "fastest_reaction_by_r²SCAN+rVV10_at_250_C": {"equation": "OH* + aniline → NHPh* + H₂O", "sort": "condensation of its N–H with the face's O–H group", "lengths_at_its_top_Å": {"N–H, parting": 1.42, "H–O, forming": 1.12, "La–N, forming": 2.87}, "barrier_eV": {"r²SCAN+rVV10": 0.36, "rev-vdW-DF2": 0.34, "optB88-vdW": 0.4, "HSE06-D3(BJ)": 0.36, "ωB97M-V": 0.52, "spread": "0.18 eV (50%)"}, "top_eV": {"r²SCAN+rVV10": -0.76, "rev-vdW-DF2": -0.57, "optB88-vdW": -0.71, "HSE06-D3(BJ)": -0.94, "ωB97M-V": -0.62, "spread": "0.37 eV (49%)"}, "desorption_barrier_of_the_by_product_eV": {"r²SCAN+rVV10": 1.38, "rev-vdW-DF2": 1.27, "optB88-vdW": 1.32, "HSE06-D3(BJ)": 1.35, "ωB97M-V": 1.28, "spread": "0.11 eV (8%)"}, "vibrations": "calculated", "log10_prefactor_per_second_at_250_C": 12.6}, "log10_rate_of_the_fastest_reaction_per_site_per_second": {"r²SCAN+rVV10": [-3.0, -0.7], "rev-vdW-DF2": [-3.8, -2.3, -1.3], "optB88-vdW": [-2.9, -1.4, -0.6], "HSE06-D3(BJ)": [-2.1, 0.6, 1.1], "ωB97M-V": [-3.5, -1.8, -0.9]}, "other_reactions": [{"equation": "aniline → NHPh* + H*, by N–H scission", "doubts": ["Some of these results are doubtful; see the notes after them."], "r²SCAN+rVV10": {"reaction_energy_eV": -0.76}, "notes_on_the_results": {"doubts": ["At 250 °C its product mostly falls back.", "Its product is only a shoulder just past the saddle, and no settled form of it was found."]}}], "notes_on_the_results": {"doubts": ["The face has rearranged under the bound molecule, in that 2 of its La–O bonds parted. The binding includes that, and no barrier to it was searched for."]}}}, "inhibitor_layers": {"Ru(0001)": {"form": "a layer of C₆H₆N from aniline, held by N–Ru and C–Ru bonds (aniline → C₆H₆N* + ½ H₂)", "molecules_in_the_cell": 3, "molecules_per_nm2": 1.9, "height_Å": 2.6, "bonds_to_the_face": {"N–Ru": {"for_each_molecule": 1.0, "mean_Å": 2.14}, "C–Ru": {"for_each_molecule": 4.7, "mean_Å": 2.28}}, "share_of_the_face_hidden_from_above": 0.74, "widest_opening_from_above_Å": 3.6, "widest_opening_with_one_missing_Å": 6.8, "energy_of_adding_the_first_eV": {"r²SCAN+rVV10": -2.85, "rev-vdW-DF2": -2.47, "optB88-vdW": -2.26, "spread": "0.59 eV (21%)"}, "loss_by_H₂": {"equation": "C₆H₆N* + H₂ → aniline + H*", "doubts": ["Some of these results are doubtful; see the notes after them."], "top_eV": {"rev-vdW-DF2": -0.07, "optB88-vdW": 0.04}, "note": "In r²SCAN+rVV10 its top is crossed far faster than this, and the rate is set by the escape of what leaves.", "reaction_energy_with_the_by_product_adsorbed_eV": {"rev-vdW-DF2": -0.86, "optB88-vdW": -0.77}, "reaction_energy_with_the_by_product_in_the_gas_eV": {"r²SCAN+rVV10": 1.84, "rev-vdW-DF2": 1.58, "optB88-vdW": 1.45, "spread": "0.39 eV (21%)"}, "vibrations": "calculated", "log10_rate_per_molecule_per_second": {"r²SCAN+rVV10": [-14.5, -9.3, -6.3], "rev-vdW-DF2": [-10.7, -6.8, -4.2], "optB88-vdW": [-9.2, -5.6, -3.2], "spread": [5.3, 3.7, 3.1]}, "notes_on_the_results": {"doubts": ["The layer is crowded, in that its weakest molecule gains 0.5 eV less than a lone one in r²SCAN+rVV10. Any one molecule's loss can relieve that, so a fast loss may only thin the layer."]}}}, "La₂O₃": {"form": "a layer of C₆H₆N from aniline, held by N–La bonds, in place of some of the face's OH (aniline + OH* → C₆H₆N* + H₂O)", "doubts": ["Some of these results are doubtful; see the notes after them."], "molecules_in_the_cell": 4, "molecules_per_nm2": 3.3, "height_Å": 4.2, "bonds_to_the_face": {"N–La": {"for_each_molecule": 2.0, "mean_Å": 2.72}, "C–La": {"for_each_molecule": 0.2, "mean_Å": 3.1}}, "hydrogen_bonds": {"its N–H to the face's O": {"for_each_molecule": 0.2, "mean_Å": 2.06}}, "share_of_the_face_hidden_from_above": 0.91, "widest_opening_from_above_Å": 1.4, "widest_opening_with_one_missing_Å": 2.7, "face's_protons_left_in_the_cell": {"O–H": 8}, "energy_of_adding_the_first_eV": {"r²SCAN+rVV10": 0.17, "rev-vdW-DF2": 0.25, "optB88-vdW": 0.14, "HSE06-D3(BJ)": -0.07, "ωB97M-V": 0.16, "spread": "0.32 eV (188%)"}, "loss_by_heat": {"equation": "C₆H₆N* + H* → aniline", "doubts": ["Some of these results are doubtful; see the notes after them."], "top_eV": {"r²SCAN+rVV10": 0.76, "rev-vdW-DF2": 0.69, "optB88-vdW": 0.71, "HSE06-D3(BJ)": 0.87, "ωB97M-V": 0.91, "spread": "0.22 eV (29%)"}, "reaction_energy_with_the_by_product_in_the_gas_eV": {"r²SCAN+rVV10": 1.44, "rev-vdW-DF2": 1.2, "optB88-vdW": 1.45, "ωB97M-V": 1.7}, "vibrations": "calculated", "log10_rate_per_molecule_per_second": {"r²SCAN+rVV10": [1.8, 5.0, 7.0], "rev-vdW-DF2": [4.7, 7.1, 8.4], "optB88-vdW": [1.7, 4.9, 7.0], "HSE06-D3(BJ)": [0.0, 3.5, 5.8], "ωB97M-V": [-1.3, 2.5, 5.0], "spread": [6.0, 4.6, 3.4]}, "notes_on_the_results": {"doubts": ["Bonds other than its own changed too, and the energies include that.", "The layer is crowded, in that its weakest molecule gains 0.5 eV less than a lone one in r²SCAN+rVV10. Any one molecule's loss can relieve that, so a fast loss may only thin the layer."]}}, "notes_on_the_results": {"doubts": ["At 200 °C, with the inhibitor at 100 Pa and what it gives off at 0.1 Pa, this layer's free energy is about 0.8 eV a cell above that of the clean face, by r²SCAN+rVV10 and a lone molecule's thermal terms. So it would fill only with more of the inhibitor, or less of that gas.", "Its first molecule's energy is +0.17 eV in r²SCAN+rVV10, where the separate calculation of its reactions on the clean face gave +0.62, at another site or in another pose or cell."]}}}, "precursor_on_a_full_layer": {"Ru(0001)": {"cell": "1.57 nm², with 139 atoms in the slab and its layer, 2×2 k-points and a cutoff of 540 eV", "not_searched": ["No further reaction was searched, since in the learned potential the precursor reacts freely with the face itself."], "whole_molecule": {"held_by": "bonding of its C to the face's Ru, bonding of its Ru to the face's Ru, bonding of its O to the face's Ru and hydrogen bonding of its O to an inhibitor's H", "shortest_distances_Å": {"its C to the face's Ru": 1.94}, "height_of_its_Ru_above_the_undisturbed_layer's_highest_heavy_atom_Å": 0.1, "bader_charge_of_the_bound_molecule_e": -1.5, "binding_energy_eV": {"r²SCAN+rVV10": -3.82, "rev-vdW-DF2": -3.33, "optB88-vdW": -3.19, "spread": "0.63 eV (16%)"}, "vibrations": "estimated", "desorption": {"log10_prefactor_per_second_at_250_C": 20.4, "log10_rate_constant_per_second": {"r²SCAN+rVV10": [-24.7, -16.1, -10.2], "rev-vdW-DF2": [-18.9, -11.3, -6.3], "optB88-vdW": [-17.1, -9.9, -5.1], "spread": [7.6, 6.2, 5.1]}}}, "fastest_reaction_by_r²SCAN+rVV10_at_250_C": {"equation": "Ru(tmm)(CO)₃ → Ru(tmm)(CO)₂* + CO*", "doubts": ["Some of these results are doubtful; see the notes after them."], "sort": "scission of its Ru–CO bond", "lengths_at_its_top_Å": {"Ru–C, parting": 2.75}, "barrier_eV": {"r²SCAN+rVV10": 0.11, "rev-vdW-DF2": 0.12, "optB88-vdW": 0.13, "spread": "0.02 eV (18%)"}, "top_eV": {"r²SCAN+rVV10": -3.72, "rev-vdW-DF2": -3.21, "optB88-vdW": -3.06, "spread": "0.66 eV (18%)"}, "reaction_energy_eV": {"r²SCAN+rVV10": -4.05, "rev-vdW-DF2": -3.57, "optB88-vdW": -3.37, "spread": "0.68 eV (17%)"}, "vibrations": "estimated", "log10_prefactor_per_second_at_250_C": 12.9, "notes_on_the_results": {"doubts": ["By r²SCAN+rVV10 at 250 °C its product mostly falls back, so its rate rests on the assumed further step, and would be higher if that is quicker."]}}, "log10_rate_of_the_fastest_reaction_per_site_per_second": {"r²SCAN+rVV10": [2.9, 2.4, 2.0], "rev-vdW-DF2": [2.9, 2.4, 2.1], "optB88-vdW": [2.3, 1.9]}}, "La₂O₃": {"note": "These take the layer as given, though r²SCAN+rVV10 doesn't show it to stay at 150 or 250 or 350 °C.", "cell": "1.20 nm², with 152 atoms in the slab and its layer, 1×1 k-points and a cutoff of 540 eV", "doubts": ["Some of these results are doubtful; see the notes after them."], "not_searched": ["No attack on the inhibitor was searched, since none of the usual sorts suits it and this precursor.", "The clean face's reaction O–H* + Ru(tmm)(CO)₃ → O–Ru(CO)₃(tmm·H)* wasn't searched here."], "whole_molecule": {"held_by": "hydrogen bonding of its O to the face's H", "shortest_distances_Å": {"its O to the face's H": 2.18}, "height_of_its_Ru_above_the_undisturbed_layer's_highest_heavy_atom_Å": 1.4, "bader_charge_of_the_bound_molecule_e": -0.03, "binding_energy_eV": {"r²SCAN+rVV10": -0.7, "rev-vdW-DF2": -0.63, "optB88-vdW": -0.92, "HSE06-D3(BJ)": -0.74, "ωB97M-V": -0.78, "spread": "0.29 eV (41%)"}, "vibrations": "estimated", "desorption": {"log10_prefactor_per_second_at_250_C": 17.6, "log10_rate_constant_per_second": {"r²SCAN+rVV10": [10.5, 11.9, 12.8], "rev-vdW-DF2": [11.4, 12.6, "at once"], "optB88-vdW": [7.9, 9.8, 11.0], "HSE06-D3(BJ)": [10.1, 11.6, 12.5], "ωB97M-V": [9.6, 11.2, 12.2], "spread": [3.5, 2.8, null]}}}, "fastest_reaction_by_r²SCAN+rVV10_at_250_C": {"equation": "Ru(tmm)(CO)₃ → RuC₇H₆O₃*, with new covalent bonds", "doubts": ["Some of these results are doubtful; see the notes after them."], "sort": "a reaction in which the face's O–H bond parts", "lengths_at_its_top_Å": {"O–H, parting": 0.99, "C–O, forming": 1.76}, "barrier_eV": {"r²SCAN+rVV10": 1.83, "rev-vdW-DF2": 1.9, "optB88-vdW": 1.87, "HSE06-D3(BJ)": 1.93, "ωB97M-V": 1.98, "spread": "0.15 eV (8%)"}, "top_eV": {"r²SCAN+rVV10": 1.13, "rev-vdW-DF2": 1.27, "optB88-vdW": 0.95, "HSE06-D3(BJ)": 1.2, "ωB97M-V": 1.2, "spread": "0.32 eV (28%)"}, "reaction_energy_eV": {"r²SCAN+rVV10": -0.56, "rev-vdW-DF2": -0.41, "optB88-vdW": -0.67, "HSE06-D3(BJ)": -0.63, "ωB97M-V": -0.52, "spread": "0.26 eV (46%)"}, "vibrations": "estimated", "log10_prefactor_per_second_at_250_C": 11.7, "notes_on_the_results": {"doubts": ["The search moved inhibitors by up to 2.5 Å across the face, and the energies include that. No barrier to those moves was calculated, so the layer may block more than this shows.", "Other bonds changed too, or an inhibitor was pushed up, and the energies include that."]}}, "log10_rate_of_the_fastest_reaction_per_site_per_second": {"r²SCAN+rVV10": [-16.2, -13.5, -12.0], "rev-vdW-DF2": [-17.9, -14.8, -13.1], "optB88-vdW": [-14.1, -11.8, -10.9], "HSE06-D3(BJ)": [-17.0, -14.1, -12.2], "ωB97M-V": [-17.0, -14.2, -12.4], "spread": [3.8, 3.0, 2.2]}, "notes_on_the_results": {"doubts": ["Other bonds changed too, or an inhibitor was pushed up, and the energies include that.", "D3's coefficients for Ru switch near these structures, by a step of about 0.16 eV for each such atom, so HSE06-D3(BJ)'s values are less sure."]}}}, "precursor_on_a_layer_with_one_molecule_missing": {"Ru(0001)": {"cell": "1.57 nm², with 126 atoms in the slab and its layer, 2×2 k-points and a cutoff of 540 eV", "not_searched": ["No further reaction was searched, since in the learned potential the precursor reacts freely with the face itself."], "whole_molecule": {"held_by": "bonding of its C to the face's Ru, bonding of its Ru to the face's Ru and bonding of its O to the face's Ru", "shortest_distances_Å": {"its C to the face's Ru": 1.94}, "height_of_its_Ru_above_the_undisturbed_layer's_highest_heavy_atom_Å": 0.1, "bader_charge_of_the_bound_molecule_e": -1.24, "binding_energy_eV": {"r²SCAN+rVV10": -4.12, "rev-vdW-DF2": -3.48, "optB88-vdW": -3.31, "spread": "0.81 eV (20%)"}, "vibrations": "estimated", "desorption": {"log10_prefactor_per_second_at_250_C": 18.9, "log10_rate_constant_per_second": {"r²SCAN+rVV10": [-30.0, -20.6, -14.3], "rev-vdW-DF2": [-22.3, -14.4, -9.1], "optB88-vdW": [-20.3, -12.8, -7.7], "spread": [9.7, 7.8, 6.6]}}}, "fastest_reaction_by_r²SCAN+rVV10_at_250_C": {"equation": "Ru(tmm)(CO)₃ → Ru(tmm)(CO)₂* + CO*", "doubts": ["Some of these results are doubtful; see the notes after them."], "sort": "scission of its Ru–CO bond", "lengths_at_its_top_Å": {"Ru–C, parting": 2.36}, "barrier_eV": {"r²SCAN+rVV10": 0.18, "rev-vdW-DF2": 0.15, "optB88-vdW": 0.12, "spread": "0.06 eV (33%)"}, "top_eV": {"r²SCAN+rVV10": -3.94, "rev-vdW-DF2": -3.33, "optB88-vdW": -3.19, "spread": "0.75 eV (19%)"}, "reaction_energy_eV": {"r²SCAN+rVV10": -4.14, "rev-vdW-DF2": -3.57, "optB88-vdW": -3.38, "spread": "0.76 eV (18%)"}, "vibrations": "estimated", "log10_prefactor_per_second_at_250_C": 12.9, "notes_on_the_results": {"doubts": ["By r²SCAN+rVV10 at 250 °C its product mostly falls back, so its rate rests on the assumed further step, and would be higher if that is quicker, as when its parts move apart on the metal or one of them desorbs."]}}}, "La₂O₃": {"note": "These take the layer as given, though r²SCAN+rVV10 doesn't show it to stay at 150 or 250 or 350 °C.", "cell": "1.20 nm², with 141 atoms in the slab and its layer, 1×1 k-points and a cutoff of 540 eV", "not_searched": ["No attack on the inhibitor was searched, since none of the usual sorts suits it and this precursor.", "The clean face's reaction O–H* + Ru(tmm)(CO)₃ → O–Ru(CO)₃(tmm·H)* wasn't searched here."], "whole_molecule": {"held_by": "no bond or hydrogen bond, going by distances", "shortest_distances_Å": {"its H to an inhibitor's H": 2.0}, "height_of_its_Ru_above_the_undisturbed_layer's_highest_heavy_atom_Å": 0.4, "bader_charge_of_the_bound_molecule_e": -0.04, "binding_energy_eV": {"r²SCAN+rVV10": -0.81, "rev-vdW-DF2": -0.64, "optB88-vdW": -0.97, "HSE06-D3(BJ)": -0.88, "ωB97M-V": -0.92, "spread": "0.33 eV (41%)"}, "vibrations": "estimated", "desorption": {"log10_prefactor_per_second_at_250_C": 17.6, "log10_rate_constant_per_second": {"r²SCAN+rVV10": [9.3, 10.9, 11.9], "rev-vdW-DF2": [11.3, 12.5, "at once"], "optB88-vdW": [7.4, 9.3, 10.6], "HSE06-D3(BJ)": [8.4, 10.2, 11.4], "ωB97M-V": [7.9, 9.8, 11.0], "spread": [3.9, 3.2, null]}}}, "fastest_reaction_by_r²SCAN+rVV10_at_250_C": {"equation": "Ru(tmm)(CO)₃ → RuC₇H₆O₃*, with new covalent bonds", "doubts": ["Some of these results are doubtful; see the notes after them."], "sort": "a reaction in which the face's O–H bond parts", "lengths_at_its_top_Å": {"O–H, parting": 0.97, "C–O, forming": 1.83}, "barrier_eV": {"r²SCAN+rVV10": 0.99, "rev-vdW-DF2": 0.95, "optB88-vdW": 0.95, "HSE06-D3(BJ)": 1.03, "ωB97M-V": 1.17, "spread": "0.22 eV (22%)"}, "top_eV": {"r²SCAN+rVV10": 0.19, "rev-vdW-DF2": 0.31, "optB88-vdW": -0.02, "HSE06-D3(BJ)": 0.15, "ωB97M-V": 0.25, "spread": "0.33 eV (174%)"}, "reaction_energy_eV": {"r²SCAN+rVV10": -0.67, "rev-vdW-DF2": -0.49, "optB88-vdW": -0.78, "HSE06-D3(BJ)": -0.85, "ωB97M-V": -0.59, "spread": "0.36 eV (54%)"}, "vibrations": "calculated and estimated", "log10_prefactor_per_second_at_250_C": 12.4, "notes_on_the_results": {"doubts": ["By r²SCAN+rVV10 at 250 °C its product mostly falls back, so its rate rests on the assumed further step, and would be higher if that is quicker.", "Other bonds changed too, or an inhibitor was pushed up, and the energies include that."]}}, "other_reactions": [{"equation": "Ru(tmm)(CO)₃ → Ru(tmm)(CO)₂* + CO", "doubts": ["Some of these results are doubtful; see the notes after them."], "r²SCAN+rVV10": {"reaction_energy_with_the_by_product_in_the_gas_eV": 1.02}, "notes_on_the_results": {"doubts": ["Other bonds changed too, or an inhibitor was pushed up, and the energies include that."]}}]}}, "comparison": {"about": "These are calculated steps on ideal slabs, and no forecast of whether or where a film grows, even where the methods agree. A rule that we built on such steps called 22 of 50 published cases of selective deposition rightly (44%), where always saying “no selectivity” gets 25. What follows comes from the same states as the rates above. The precursor's uptake is how often an empty site gains it for at least a second. Where the bound molecule stays that long, every collision is assumed to count, less any that a calculated saddle before that state turns back. Otherwise it's the collisions times the chance of its likeliest reaction that leaves its central atom there. It has a range where a product can fall back or carry that atom off, or where the whole molecule, if it ignored its neighbours, would fill most sites but leaves within a second, as the further step that uses that state up takes a second or no time. Where r²SCAN+rVV10 has a by-product leave within that second, its calculated exit is the further step, and gives no range. By our own criterion the inhibitor stays where a lone molecule takes the layer's form within 100 s at 100 Pa, and then can't return to the gas within a second. A form that loses an H to a metal, or an acidic one to a bare metallic nitride's N or a metal's adsorbed O (whose hop to the metal is assumed), stays instead unless it's over 0.2 eV uphill in free energy, with that H adsorbed or gone as H₂ at 0.1 Pa, and always where we lack the H's energy. The layer is then taken to be complete, unless heat removes one of its molecules, or takes one over the top of a scission on a metal (other than a β hydrogen's), within a second, which may only thin it, and the precursor then has no rate. Nor has it where a form that wouldn't last crosses such a top, or loses one of two fragments other than H, sooner than it returns to the gas. Otherwise, where no form stays the surface is taken to be clean, though a few molecules may still break there, and where only another form does, whose layer wasn't calculated, the precursor has no rate. A layer is full by our own cut-off on what a further molecule gains, and a missing molecule's site is as it was before the inhibitor came. Further bonds, cross-links and reactions of a molecule's leftover ligands are left out, and only a few sorts of loss were searched. A form that has given off a by-product is assumed not to return, though on a hydroxylated oxide it might, by taking a neighbouring OH's proton.", "the_inhibitor's_fate": {"Ru(0001)": {"note": "These leave out its decomposition, which has no calculated rate.", "r²SCAN+rVV10": ["stays unless it decomposes", "stays unless it decomposes", "stays unless it decomposes"], "rev-vdW-DF2": ["stays unless it decomposes", "stays unless it decomposes", "stays unless it decomposes"], "optB88-vdW": ["stays unless it decomposes", "stays unless it decomposes", "stays unless it decomposes"]}, "La₂O₃": {"r²SCAN+rVV10": ["has no known fate (its layer's energies and a lone molecule's disagree)", "thins or decomposes", "thins or decomposes"], "rev-vdW-DF2": ["has no known fate (its layer's energies and a lone molecule's disagree)", "has no known fate (its layer's energies and a lone molecule's disagree)", "thins or decomposes"], "optB88-vdW": ["has no known fate (its layer's energies and a lone molecule's disagree)", "thins or decomposes", "thins or decomposes"], "HSE06-D3(BJ)": ["has no known fate (its layer's energies and a lone molecule's disagree)", "thins or decomposes", "thins or decomposes"], "ωB97M-V": ["has no known fate (its layer's energies and a lone molecule's disagree)", "thins or decomposes", "thins or decomposes"]}}, "log10_of_the_precursor's_uptake_on_Ru(0001)_over_that_on_La₂O₃": {"without the inhibitor": {"r²SCAN+rVV10": [4.0, 4.2, 4.4], "rev-vdW-DF2": [6.0, 5.9, 5.8], "optB88-vdW": [3.6, 3.9, 4.1], "spread": [2.4, 2.0, 1.7]}}, "at_250_C": {"the inhibitor": "By r²SCAN+rVV10, on Ru(0001) the inhibitor stays unless it decomposes, and on La₂O₃ it thins or decomposes. On Ru(0001) one more molecule would still lower the free energy, by about 0.2 eV, so a real layer may be denser, and may block better. On Ru(0001) no rate is given for the layer's loss by heat. On La₂O₃ heat removes a better-held molecule of the layer in very roughly 10^-5 s (C₆H₆N* + H* → aniline, +1.4 eV). What that leaves can differ from the calculated gap. By rev-vdW-DF2, on La₂O₃ it has no known fate (its layer's energies and a lone molecule's disagree). The film's own surface is like Ru(0001), so in this model further doses of the inhibitor would fare on the film as they do there.", "without the inhibitor": "By r²SCAN+rVV10, on Ru(0001) the precursor binds by 4.2 eV and stays, and is assumed to be taken up at every collision, which is an upper limit, as any barrier on its way in is left out. On Ru(0001) its bound state already has a bond far longer than in the gas, and so is partly reacted. On La₂O₃ the precursor is taken up by reacting (Ru(tmm)(CO)₃ → RuC₇H₆O₃*, with new covalent bonds, and then H₂O leaves to the gas, having formed from the face's own OH groups), at about 10^0 s⁻¹. On La₂O₃ part of that reaction's way has no calculated top, so the rate may be too high. Its calculated uptake is at least tenfold faster on Ru(0001) by all 3 methods. It's over 1 s⁻¹ on both by optB88-vdW."}}}